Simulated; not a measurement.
{"material": "amorphous SiO₂/largely crystalline HfO₂ with an oxide layer of 75% La and 25% Mg", "family": "dipole layers between amorphous silica and largely crystalline hafnia", "design": {"dopant": "La", "codopant": "Mg", "share": 25}, "added_cations_1e14_per_cm2": {"La": 5.44, "Mg": 1.81}, "method": "Learned potentials made this structure. NEP89 quenched the two films, and PET-MAD relaxed them, and then, with every mass set to 25 u, melted the middle of the stack at 5000 K, held it at 3200 K for 4.5 ps, cooled it to 1400 K in 9 ps and then to 100 K, and relaxed it. r²SCAN at 500 eV (PAW, Γ point, dipole correction) then relaxed it for up to 12 steps, towards 0.12 eV/Å. Atoms tagged 0 stayed where the potentials put them, and those tagged 2 moved as one body. The undoped stacks' and crystalline oxides' values were calculated beforehand in the DFT code, with the same PAW files. A threshold shift is the vacuum step of a blank, which is the same stack with a layer of HfO₂, less this stack's.", "check_against_measurements": "This method missed its check: for six elements, differences between mean shifts were 0.32 V off, where 0.25 was allowed and predicting no change gives 0.44. That supports a large change's direction, and not its size. The other quantities are unchecked.", "limits": "There is no silicon channel, gate metal or fixed charge, and the layer was put at the interface by hand. The potentials have no explicit long-range electrostatics. PET-MAD's energies favour large dipoles more than r²SCAN's do, so it probably exaggerates differences between layers. The slab's free faces can set its gap. The melt's height is fixed by an assumed volume for each oxide, which the added thickness mostly repeats.", "note": "This is one small glass. Its step scatters from glass to glass by 0.6 to 1.2 V, depending on the layer, so only the mean of many is a prediction. A state's shares are as the DFT code divides it among the atoms, and another division would give other shares.", "zero_of_the_shifts": "The blank only adds HfO₂ to HfO₂, which should shift nothing, yet its vacuum step lies 0.26 ± 0.05 V from that of the stack with no layer, for an unknown cause. So the zero of these shifts is unsure by about that much, and those from the blank were mostly more negative than the measured ones.", "threshold_shift_of_all_cells_V": {"mean": -0.544, "standard_error": 0.069, "cells": 126, "mean_from_the_stack_with_no_layer": -0.279}, "r2SCAN": {"vacuum_step_hafnia_less_silica_eV": -1.621, "slab_gap_eV": 3.91, "highest_filled_state_shares": {"O": 0.95, "Si": 0.04, "Hf": 0.0, "La": 0.0, "Mg": 0.01}, "lowest_empty_state_shares": {"O": 0.39, "Si": 0.0, "Hf": 0.6, "La": 0.0, "Mg": 0.0}, "threshold_shift_V": -0.006, "largest_force_left_eV_per_angstrom": 0.09, "dopants": {"La": {"effective_coordination_number": 5.1, "oxygen_bond_angstrom": 2.414, "share_of_its_oxygens_on_Si": 0.62, "share_of_its_oxygens_on_Hf": 0.5}, "Mg": {"effective_coordination_number": 3.94, "oxygen_bond_angstrom": 1.972, "share_of_its_oxygens_on_Si": 0.62, "share_of_its_oxygens_on_Hf": 0.38}}, "Si_O_Si_bridges": 41, "oxygens_on_one_Si": 15, "O_O_bonds": 0}, "structure_from_the_learned_potentials": {"cell_angstrom": [10.5, 10.5, 29.0], "elements": "O O O Si O Si Si Si O O O O O O Si O Si Si O O O O O O Si O Si O O Si Si Si O Si O O O Si Si O O O O O O O O Si O O O Si O Si O O O O O O Si O Si O Si O Si O Si O Si O O O O O O O Hf O O O O O O Hf Hf Hf O Hf O Hf O O Hf O O O O O O O O O O Hf O O Hf O O O O Hf O Hf Hf O O O O Hf O Hf O O Hf O O O Hf Hf O O Hf Hf Hf Hf O Hf Hf O O Hf La O O O La La O O O La O O Mg O La O Mg O La", "tags": "1010001111111110011110001100010101011111001110111010111000000010011100001121121121221222111112221212112112221122111122222121122111112122222122211111111111111111111", "positions_angstrom": [[4.617, 7.789, 11.362], [4.009, 0.845, 5.657], [2.055, 4.141, 12.955], [4.506, 9.771, 5.772], [3.148, 3.468, 6.124], [2.521, 4.906, 6.721], [3.268, 4.487, 9.582], [8.524, 3.027, 9.077], [5.22, 10.174, 12.756], [9.116, 8.522, 9.908], [0.625, 3.107, 10.99], [8.348, 10.432, 11.747], [4.645, 4.653, 10.398], [10.028, 1.789, 13.01], [6.035, 4.031, 13.676], [4.399, 2.02, 8.017], [7.486, 9.611, 5.963], [3.919, 1.668, 9.558], [7.239, 3.97, 14.785], [2.94, 0.312, 9.685], [0.643, 0.458, 11.148], [7.993, 0.663, 5.822], [10.472, 0.589, 6.206], [8.596, 8.468, 5.549], [4.186, 9.055, 12.398], [7.169, 8.126, 11.547], [9.773, 7.464, 6.105], [3.448, 8.718, 5.061], [9.188, 4.302, 8.234], [1.87, 9.991, 10.56], [3.411, 1.947, 6.719], [0.048, 9.053, 16.712], [0.634, 7.739, 5.215], [1.142, 4.445, 11.64], [2.069, 1.305, 7.378], [2.645, 9.53, 11.936], [0.022, 5.608, 11.902], [10.186, 1.846, 11.41], [8.563, 8.894, 11.402], [7.061, 3.634, 9.496], [2.666, 6.396, 6.013], [0.243, 10.16, 8.602], [8.929, 2.289, 10.482], [5.136, 1.638, 10.541], [10.113, 4.849, 16.141], [9.349, 5.873, 6.032], [5.97, 9.47, 9.866], [10.075, 6.744, 13.002], [1.285, 8.533, 9.993], [8.902, 1.745, 8.1], [6.498, 3.952, 12.127], [9.834, 4.478, 6.746], [2.873, 2.936, 9.7], [6.262, 4.522, 10.609], [2.164, 5.237, 10.572], [1.863, 9.152, 6.901], [10.144, 7.732, 7.682], [6.03, 9.548, 5.19], [9.42, 3.087, 5.94], [0.948, 4.583, 6.895], [9.185, 1.55, 6.5], [3.348, 5.159, 8.078], [6.048, 7.612, 10.411], [7.209, 9.273, 7.526], [2.166, 7.961, 5.786], [6.656, 6.062, 10.558], [10.433, 8.624, 9.02], [9.758, 8.261, 12.394], [1.078, 0.036, 7.262], [4.611, 9.432, 7.37], [5.838, 8.989, 8.324], [5.655, 7.423, 8.713], [2.607, 5.453, 15.368], [4.522, 7.556, 16.621], [1.744, 4.298, 23.887], [6.004, 4.271, 20.287], [9.716, 7.745, 16.277], [4.183, 0.789, 23.937], [9.427, 0.897, 18.065], [8.628, 5.821, 18.074], [1.779, 2.552, 21.93], [8.629, 4.248, 19.949], [1.743, 0.798, 23.883], [6.996, 7.793, 23.888], [0.535, 0.796, 20.328], [5.621, 4.292, 22.414], [0.372, 4.295, 22.412], [8.289, 6.041, 23.511], [8.228, 8.035, 19.596], [7.418, 2.659, 19.888], [7.697, 10.472, 17.716], [1.782, 6.222, 19.771], [1.552, 8.549, 16.287], [4.186, 4.291, 23.938], [5.62, 0.79, 22.415], [9.433, 0.794, 23.939], [3.628, 5.738, 19.162], [1.781, 9.543, 21.929], [5.28, 9.542, 18.485], [9.436, 4.293, 23.937], [4.527, 1.094, 16.624], [0.086, 9.556, 18.29], [9.752, 2.546, 22.121], [0.559, 2.443, 18.137], [8.46, 0.882, 19.892], [8.287, 9.541, 23.513], [9.757, 9.546, 22.124], [4.504, 2.541, 22.124], [7.135, 9.664, 19.616], [0.871, 4.296, 20.089], [7.031, 6.044, 21.928], [9.755, 6.044, 22.118], [0.538, 7.723, 20.345], [4.884, 4.288, 18.554], [5.832, 7.72, 20.285], [9.954, 4.341, 18.218], [8.286, 2.543, 23.514], [4.505, 9.54, 22.121], [7.032, 9.538, 21.93], [6.995, 4.295, 23.884], [1.745, 7.792, 23.881], [4.592, 0.983, 18.65], [1.782, 6.04, 21.925], [0.931, 6.345, 15.927], [6.077, 6.031, 18.239], [4.506, 6.041, 22.121], [0.37, 0.797, 22.414], [5.836, 0.853, 20.295], [2.738, 0.448, 19.16], [3.534, 2.849, 19.098], [1.441, 9.488, 19.826], [1.712, 2.363, 19.754], [9.437, 7.791, 23.934], [8.56, 2.722, 17.721], [0.372, 7.792, 22.409], [5.624, 7.79, 22.414], [3.036, 6.04, 23.51], [3.035, 2.543, 23.513], [4.185, 7.79, 23.938], [7.495, 6.196, 19.743], [3.037, 9.54, 23.512], [7.029, 2.542, 21.931], [6.992, 0.792, 23.884], [4.652, 7.579, 18.624], [6.609, 2.128, 16.069], [5.127, 2.726, 14.109], [5.164, 5.402, 13.978], [6.056, 2.524, 18.348], [3.239, 6.188, 12.82], [0.373, 10.38, 13.699], [8.819, 6.31, 13.858], [4.774, 4.068, 16.58], [3.777, 8.23, 13.767], [2.993, 2.902, 14.94], [0.921, 6.977, 13.909], [2.794, 8.102, 19.242], [4.442, 5.822, 15.791], [0.991, 5.881, 17.995], [7.98, 6.019, 15.855], [2.252, 0.747, 14.679], [6.368, 0.364, 11.304], [10.026, 10.475, 16.079], [3.648, 9.57, 15.657]]}, "structure_after_r2SCAN": {"cell_angstrom": [10.5, 10.5, 29.0], "elements": "O O O Si O Si Si Si O O O O O O Si O Si Si O O O O O O Si O Si O O Si Si Si O Si O O O Si Si O O O O O O O O Si O O O Si O Si O O O O O O Si O Si O Si O Si O Si O Si O O O O O O O Hf O O O O O O Hf Hf Hf O Hf O Hf O O Hf O O O O O O O O O O Hf O O Hf O O O O Hf O Hf Hf O O O O Hf O Hf O O Hf O O O Hf Hf O O Hf Hf Hf Hf O Hf Hf O O Hf La O O O La La O O O La O O Mg O La O Mg O La", "tags": "1010001111111110011110001100010101011111001110111010111000000010011100001121121121221222111112221212112112221122111122222121122111112122222122211111111111111111111", "positions_angstrom": [[4.616, 7.769, 11.288], [4.009, 0.845, 5.657], [2.051, 4.063, 12.823], [4.506, 9.771, 5.772], [3.148, 3.468, 6.124], [2.521, 4.906, 6.721], [3.286, 4.48, 9.569], [8.51, 3.021, 9.058], [5.198, 10.108, 12.752], [9.1, 8.549, 9.896], [0.589, 3.099, 10.844], [8.332, 10.404, 11.787], [4.653, 4.662, 10.414], [10.109, 1.776, 12.943], [6.192, 3.982, 13.552], [4.399, 2.02, 8.017], [7.486, 9.611, 5.963], [3.921, 1.656, 9.55], [7.373, 4.006, 14.682], [2.95, 0.296, 9.631], [0.645, 0.456, 11.067], [7.993, 0.663, 5.822], [10.472, 0.589, 6.206], [8.596, 8.468, 5.549], [4.162, 9.008, 12.326], [7.176, 8.094, 11.547], [9.773, 7.464, 6.105], [3.448, 8.718, 5.061], [9.188, 4.302, 8.234], [1.866, 9.983, 10.489], [3.411, 1.947, 6.719], [0.292, 8.958, 16.59], [0.634, 7.739, 5.215], [1.114, 4.412, 11.54], [2.069, 1.305, 7.378], [2.638, 9.534, 11.874], [-0.02, 5.556, 11.811], [10.185, 1.84, 11.341], [8.565, 8.878, 11.405], [7.024, 3.616, 9.394], [2.666, 6.396, 6.013], [0.243, 10.16, 8.602], [8.875, 2.278, 10.479], [5.115, 1.62, 10.56], [10.28, 4.768, 16.011], [9.349, 5.873, 6.032], [5.992, 9.473, 9.862], [10.1, 6.709, 12.916], [1.287, 8.514, 9.952], [8.902, 1.745, 8.1], [6.652, 3.923, 12.007], [9.834, 4.478, 6.746], [2.892, 2.932, 9.707], [6.292, 4.521, 10.533], [2.146, 5.234, 10.502], [1.863, 9.152, 6.901], [10.144, 7.732, 7.682], [6.03, 9.548, 5.19], [9.42, 3.087, 5.94], [0.948, 4.583, 6.895], [9.185, 1.55, 6.5], [3.348, 5.159, 8.078], [6.071, 7.602, 10.382], [7.209, 9.273, 7.526], [2.166, 7.961, 5.786], [6.694, 6.056, 10.487], [10.419, 8.624, 9.013], [9.807, 8.245, 12.34], [1.078, 0.036, 7.262], [4.611, 9.432, 7.37], [5.838, 8.989, 8.324], [5.655, 7.423, 8.713], [2.746, 5.356, 15.196], [4.812, 7.462, 16.452], [2.088, 4.207, 23.728], [6.321, 4.191, 20.127], [9.911, 7.67, 16.207], [4.527, 0.698, 23.778], [9.718, 0.81, 17.926], [8.911, 5.734, 17.978], [2.123, 2.46, 21.771], [8.943, 4.138, 19.822], [2.087, 0.707, 23.724], [7.34, 7.701, 23.728], [0.853, 0.707, 20.174], [5.965, 4.201, 22.254], [0.716, 4.203, 22.252], [8.633, 5.95, 23.352], [8.514, 7.942, 19.458], [7.723, 2.565, 19.716], [7.985, 10.375, 17.571], [2.073, 6.132, 19.596], [1.769, 8.438, 16.118], [4.53, 4.2, 23.778], [5.964, 0.699, 22.255], [9.778, 0.703, 23.78], [3.922, 5.658, 19.019], [2.125, 9.451, 21.77], [5.571, 9.448, 18.348], [9.78, 4.202, 23.778], [4.845, 0.981, 16.473], [0.379, 9.475, 18.156], [10.096, 2.454, 21.962], [0.845, 2.356, 17.984], [8.768, 0.779, 19.748], [8.631, 9.45, 23.354], [10.101, 9.455, 21.964], [4.848, 2.45, 21.965], [7.436, 9.574, 19.45], [1.182, 4.206, 19.945], [7.375, 5.952, 21.769], [10.099, 5.952, 21.959], [0.861, 7.64, 20.194], [5.159, 4.203, 18.402], [6.125, 7.612, 20.131], [10.228, 4.246, 18.067], [8.63, 2.452, 23.355], [4.85, 9.449, 21.962], [7.376, 9.446, 21.771], [7.339, 4.204, 23.725], [2.089, 7.7, 23.722], [4.896, 0.898, 18.495], [2.126, 5.948, 21.766], [1.091, 6.251, 15.782], [6.372, 5.938, 18.074], [4.85, 5.949, 21.962], [0.714, 0.705, 22.255], [6.151, 0.775, 20.135], [3.032, 0.365, 18.968], [3.845, 2.754, 18.978], [1.756, 9.402, 19.662], [2.013, 2.274, 19.587], [9.781, 7.7, 23.774], [8.825, 2.623, 17.618], [0.717, 7.701, 22.25], [5.968, 7.699, 22.255], [3.381, 5.949, 23.35], [3.38, 2.451, 23.353], [4.53, 7.699, 23.778], [7.771, 6.098, 19.61], [3.381, 9.448, 23.352], [7.373, 2.45, 21.772], [7.337, 0.7, 23.725], [4.946, 7.491, 18.455], [6.869, 2.083, 15.909], [5.39, 2.606, 13.955], [5.199, 5.263, 13.808], [6.336, 2.456, 18.183], [3.288, 6.091, 12.696], [0.524, 10.359, 13.591], [8.838, 6.337, 13.79], [4.955, 3.998, 16.444], [3.737, 8.149, 13.663], [3.212, 2.819, 14.71], [0.978, 6.881, 13.782], [3.076, 8.012, 19.029], [4.567, 5.732, 15.637], [1.258, 5.773, 17.836], [8.107, 6.043, 15.835], [2.439, 0.698, 14.582], [6.36, 0.353, 11.319], [10.271, 10.378, 15.953], [3.881, 9.513, 15.526]]}, "run_times": ["melt and quench of 2 cells with the learned potential PET-MAD, 64 runs (163 atoms): 2,056 to 5,463 s each on 4 vCPUs (AMD EPYC, Intel Xeon).", "r²SCAN relaxation, 126 runs (163 atoms): 130 to 1,142 s each on 16 vCPUs (AMD EPYC, Intel Xeon).", "HSE06 single point, 4 runs (163 atoms): 418 to 1,018 s each on 16 vCPUs (AMD EPYC, Intel Xeon)."]}